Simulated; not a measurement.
{"formula": "Rb2SeCl6", "space_group": "Fm-3m", "property": "lattice thermal conductivity", "of": {"temperature_K": 600}, "method": {"name": "the phonons' Boltzmann equation with three-phonon, four-phonon and isotope scattering, and wave-like tunnelling between branches, on forces from r²SCAN+rVV10", "program": "The DFT code, phono3py 4.13 and FourPhonon 1.3, with our own scripts for the force constants", "known_error": "In our tests near 300 K, some in PBEsol, crystals that were too anharmonic for this method or had imaginary modes came out at 0.3 to 4 times the measured value."}, "notes": ["Wavevectors q are in the reciprocal axes of the conventional cell.", "The remaining notes are on the crystal's structure and ground state.", "The gap of a halide in r²SCAN+rVV10 is typically 25 to 35% too narrow, by our tests."], "caution": "Some of these results are doubtful; see the notes after them.", "structure": {"cell": {"a": 9.92}, "sites": [["Rb", "8c", 0.25, 0.25, 0.25], ["Se", "4a", 0, 0, 0], ["Cl", "24e", 0.2432, 0, 0]], "relaxed_in": "r²SCAN+rVV10", "starting_structure": "a measured one from the Crystallography Open Database"}, "values": {"conductivity_W_per_m_K": null}, "ground_state": {"method": "r²SCAN+rVV10", "program": "dft", "energy_above_hull_meV_per_atom": 0, "magnetic_order": "none"}, "notes_on_the_results": {"notes": ["The conductivity isn't settled, since at 600 K the calculated widths of its phonons are on average 19.4% of their frequencies, counting none as over 100%, and we trust this perturbation theory only up to 8%. Without four-phonon scattering, whose calculated rates are unsure once they are so high, the mean width would be 10.1%. The fitted force constants give no imaginary phonon.", "The solution itself came to 0.42 W/(m K), as a mean over directions. That and the figures below may be far off, and count as no values. In our tests, crystals that were too anharmonic mostly came out at 0.4 to 0.9 times their measured conductivities, but CuI at 4 times. The force constants were fitted to the forces in 56 randomly displaced supercells, with Born charges found by perturbation theory with r²SCAN.", "The heat capacity is 1.51 MJ/(m³ K). In displacements as large as classical thermal motion's, the cubic forces are 29% of the harmonic ones. The strongest bonds set that figure, which says little of a loosely held atom. Over all the modes, most of which carry little heat, the phonons' widths are on average 19.4% of their frequencies, and would be 10.1% without four-phonon scattering. Four-phonon collisions make 38% of the scattering of those that carry the heat.", "Half of the heat is carried by phonons below 42 cm⁻¹, and nine tenths below 289, in a spectrum that reaches 323 and whose widest gap runs from 169 to 237. Half is carried by free paths of over 1.4 nm, in modes that hold 2.8% of the heat capacity. Half is carried by phonons that are faster than 1.8 km/s, and half by those that live longer than 0.87 ps. These medians follow whichever modes still carry the heat, so more scattering can raise them.", "By frequency, in steps of 50 cm⁻¹ from zero, the shares of the heat are 55, 10, 1, 3, 2, 22 and 7%. By branch, counted from the lowest at each wavevector, the first 6 carry 19, 17, 20, 2, 1 and 1%, and the other 21 together 39%.", "These are the 8 modes with the largest shares of the heat on this mesh of 1,331 wavevectors, each with its number of equivalent wavevectors, its frequency, speed and lifetime, and their joint share: branch 3 at q = (1/11, 1/11, 1/11), ×8, 18 cm⁻¹, 3.3 km/s, 7.2 ps, 6.1%; branch 3 at q = (2/11, 0, 0), ×6, 18 cm⁻¹, 3.0 km/s, 7.3 ps, 3.5%; branch 3 at q = (3/11, 1/11, 1/11), ×24, 32 cm⁻¹, 3.0 km/s, 2.1 ps, 3.1%; branch 1 at q = (3/11, 1/11, 1/11), ×24, 18 cm⁻¹, 1.9 km/s, 4.0 ps, 2.4%; branch 1 at q = (1/11, 1/11, 1/11), ×8, 9 cm⁻¹, 1.7 km/s, 9.8 ps, 2.1%; branch 2 at q = (1/11, 1/11, 1/11), ×8, 9 cm⁻¹, 1.7 km/s, 9.8 ps, 2.1%; branch 3 at q = (2/11, 2/11, 0), ×12, 28 cm⁻¹, 3.0 km/s, 2.5 ps, 2.0%; branch 2 at q = (3/11, 1/11, 1/11), ×24, 19 cm⁻¹, 1.8 km/s, 3.2 ps, 1.7%. The modes nearest Γ also stand for the longer waves that the mesh misses, so their shares, and those of the lowest frequencies, depend on the mesh. The four-phonon rates are sampled at random, so the lifetime and share of a mode that is scattered mostly that way can be far off.", "It would be 57% higher without four-phonon scattering, 1% higher with one isotope of each element, and the same by relaxation times, which treat every collision as resisting the flow. Tunnelling between modes gives 42% of it, or 0.18 W/(m K), which is left out of the shares of the heat above. Our own correction for the longest sound waves, which phono3py's mesh samples poorly, gives 5% of the conductivity. In grains of 100 nm, whose walls scatter every phonon, it is 0.41 W/(m K), or 98% as much. That includes 0.18 W/(m K) of tunnelling, which was calculated again with the walls' scattering added to the modes' widths. Of the heat in those grains, tunnelling aside, half is carried below 43 cm⁻¹ and nine tenths below 290, and the lowest three branches carry 54%. Tunnelling isn't calculated again for the mean values without four-phonon scattering and with one isotope of each element, but is held at 0.18 W/(m K).", "By the fitted force constants, the lowest optical mode at Γ is 48 cm⁻¹, with 100% of its kinetic energy on Cl; and the lowest mode of the waves that double the cell, at L, is 35 cm⁻¹, moving the atoms mostly across the wavevector, with 43% of its kinetic energy on Cl, 37% on Rb and 20% on Se. Under 40 cm⁻¹ the fit can be off by tens of cm⁻¹, and can hide a weak instability. A mode can be low because its atoms are heavy, so these shares needn't show which atom is held most loosely.", "At 600 K its phonons are strongly damped. Heat then also shifts their frequencies, which is left out, and can change the value by a third or more.", "A separate calculation of its harmonic spectrum, by frozen waves, found no imaginary mode at its own wavevectors."]}, "run_times": {"this_property": ["Drawing of randomly displaced supercells: 1 s on 4 vCPUs (Intel Xeon).", "r²SCAN+rVV10 single point, 42 runs: from 11 s (27 atoms, 4 k-points) to 19 s (36 atoms, 4 k-points) on 4 vCPUs (AMD EPYC), summing to 10 min.", "r²SCAN+rVV10 single point, 18 runs (45 atoms): from 5 s (4 k-points) to 15 s (2×2×2 k-mesh) on 16 vCPUs (AMD EPYC), summing to 2.8 min.", "r²SCAN DFPT permittivity and Born charges with their ground state (9 atoms, 4×4×4 k-mesh, further k-points of its own for the field's response): 17 s on 4 vCPUs (AMD EPYC).", "phono3py and FourPhonon, phonon Boltzmann transport with three-phonon scattering and randomly sampled four-phonon processes, after a fit of force constants to given forces (9 atoms, 1,331 three-phonon q-points): 5.5 min on 16 vCPUs (Intel Xeon).", "Together these used 2.9 vCPU-hours."]}}